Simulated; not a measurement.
{"formula": "NiRu4P3", "space_group": "P6_3mc", "property": "orbital make-up of the electronic states", "method": {"name": "r²SCAN, with Löwdin's projections of the states", "program": "our DFT code", "known_error": "In our tests on 61 crystals, our DFT code and VASP agreed within 0.05 eV on a centre and 1 point on a share nine times in ten, but another choice of orbitals often changes a share by 10 to 60% of itself, and typically moves a centre by 0.1 eV, or by 0.3 for an early metal's d and 0.7 for a metal's p."}, "notes": ["Our DFT code projects the states on free atoms' orbitals, made orthogonal by Löwdin's method, and our own script averages over energy, so counts and shares are approximate.", "A shell's centre is the mean energy of the middle 80% of its filled states, over all its element's atoms, and its marks are the means around their 10% and 90% points. Its count includes its share of the bonds, so a formally empty shell has one too.", "Energies are from the Fermi level, and states are counted down to −12 eV, or −17 for P 3p. A shell may have gaps between its marks, so its centre is a mean and needn't be a level. Weight in a distant band can pull a mark far out, and the centre too.", "Densities of states are of both spins, and are converged to about 5%, except beside narrow peaks and in dips. Those at the Fermi level are averaged over about 0.1 eV, so beside a steep edge they take in its tail.", "The rest of the states lies in shells that aren't named, such as most elements' outer s, or in no orbital, as between the atoms. Most metals' empty p shells aren't projected on, so their neighbours' counts and shares take in part of that weight."], "values": {"filled_shells": {"Ni 3d": {"electrons_per_atom": 8.8, "centre_eV": -2.28, "lower_mark_eV": -4.4, "upper_mark_eV": -1.1}, "Ru 4d": {"electrons_per_atom": 7.4, "centre_eV": -2.8, "lower_mark_eV": -6.1, "upper_mark_eV": -0.7}, "P 3p": {"electrons_per_atom": 3.3, "centre_eV": -5.65, "lower_mark_eV": -7.3, "upper_mark_eV": -2.9}}, "states_at_the_fermi_level_per_eV_per_atom": 0.42, "mean_states_per_eV_per_atom_in_ranges_from_the_fermi_level": {"−1.5 to 0 eV": 1.0, "−0.3 to 0 eV": 0.51, "0 to 0.3 eV": 0.43, "0 to 1.5 eV": 0.33}, "shares_at_the_fermi_level_percent": {"Ru 4d": 69, "P 3p": 10, "Ni 3d": 6, "the rest": 14}, "states_at_the_fermi_level_per_eV_per_atom_of_its_element": {"Ni 3d": 0.21, "Ru 4d": 0.58, "P 3p": 0.11}}, "structure": {"cell": {"a": 3.795, "c": 17.101}, "sites": [["Ni", "2b", "1/3", "2/3", 0], ["Ru", "2a", 0, 0, 0.0892], ["Ru", "2a", 0, 0, 0.3101], ["Ru", "2b", "1/3", "2/3", 0.4146], ["Ru", "2b", "1/3", "2/3", 0.6993], ["P", "2a", 0, 0, 0.4521], ["P", "2b", "1/3", "2/3", 0.1314], ["P", "2b", "1/3", "2/3", 0.2773]], "relaxed_in": "r²SCAN", "starting_structure": "a calculated one from the Open Quantum Materials Database"}, "ground_state": {"method": "r²SCAN", "program": "our DFT code", "energy_above_hull_meV_per_atom": 12, "magnetic_order": "none"}, "notes_on_the_results": {"notes": ["Within 1.5 eV of the Fermi level the density of states, per eV and atom and averaged over about 0.1 eV, is highest (1.57) at the lower end of that range. Within 1.5 eV of the Fermi level it is lowest (0.19) at +0.90 eV."]}, "run_times": {"this_property": ["Our DFT code, r²SCAN single point with density of states (16 atoms, 363 k-points, 1,600-point k-mesh for the density of states): 58 s on 16 vCPUs (Intel Xeon)."]}}